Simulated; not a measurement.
{"formula": "MgZn2S3", "space_group": "Imm2", "property": "relaxed structure and formation energy", "method": {"name": "r²SCAN", "program": "dft", "known_error": "On compounds other than oxides and halides in our tests, it missed measured formation enthalpies by 0.06 eV per atom and volumes by 1.6% on average. Its competing phases and elements may have used any of our builds. Put on one zero, their energies agreed within 0.13 meV per atom in nine of ten, but about one magnetic run in fifty ended in another state."}, "notes": ["A learned potential took the relaxation's first steps, and DFT finished it. No distortion of lower symmetry was looked for, except any that an order of spins or orbitals brings, so the crystal may be unstable against one.", "The hull is built from a list of measured and predicted phases of these elements, in the same method. Most of those were relaxed by a learned potential and then loosely by DFT, which in a few left the potential's cell as it was.", "A label such as S1 counts that element's sites, in the structure's order.", "The formation energy is relative to hcp Mg, hcp Zn and orthorhombic S₈.", "The gap in r²SCAN is typically 20 to 30% too narrow, by our tests."], "structure": {"cell": {"a": 3.869, "b": 11.63, "c": 5.489}, "sites": [["Mg", "2a", 0, 0, 0], ["Zn", "4d", 0, 0.3315, 0.001], ["S", "2b", 0, 0.5, 0.2335], ["S", "4d", 0, 0.1716, 0.2585]], "relaxed_in": "r²SCAN", "before_relaxation": {"source": "a calculated one from the Alexandria database", "space_group": "Imm2", "cell": {"a": 3.903, "b": 11.728, "c": 5.539}, "sites": [["Mg", "2a", 0, 0, 0], ["Zn", "4d", 0, 0.3316, 0.0016], ["S", "2b", 0, 0.5, 0.2352], ["S", "4d", 0, 0.1711, 0.2584]]}}, "values": {"formation_energy_eV_per_atom": -1.193, "energy_above_hull_meV_per_atom": 21, "cohesive_energy_eV_per_atom": 3.45, "band_gap_eV": 3.1, "gap_is_direct": true, "least_direct_gap_eV": 3.1, "density_g_per_cm3": 3.38, "volume_Å3_per_atom": 20.58, "magnetic_order": "none", "dimensions_of_bonding": 3, "is_polar": true, "nearest_neighbours_Å": {"Zn–S": 2.34, "Mg–S": 2.43}, "neighbours": {"Mg": "4 S (2 at 2.43 and 2 at 2.45 Å) [MgS₄ tetrahedron]", "Zn": "4 S (2 at 2.34 and 2 at 2.35 Å) [ZnS₄ tetrahedron]", "S1": "2 Zn at 2.34 Å and 2 Mg at 2.43 Å", "S2": "3 Zn (1 at 2.34 and 2 at 2.35 Å) and 1 Mg at 2.45 Å"}, "shortest_distances_of_other_pairs_Å": {"Mg–Zn": 3.86, "Zn–Zn": 3.86, "Mg–Mg": 3.87}, "lowest_mixture_of_other_formulas": [{"formula": "ZnS", "space_group": "F-43m", "share_of_atoms": 0.667, "formation_energy_eV_per_atom": -0.982, "structure_is_from": "the Materials Project"}, {"formula": "MgS", "space_group": "Fm-3m", "share_of_atoms": 0.333, "formation_energy_eV_per_atom": -1.677, "structure_is_from": "the Materials Project"}], "energy_above_that_mixture_meV_per_atom": 21}, "notes_on_the_results": {"notes": ["Through its 4 S, Mg shares corners with 2 Mg (Mg–S–Mg 106°) and 10 Zn. Through its 4 S, Zn shares corners with 5 Mg and 7 Zn (Zn–S–Zn 111 to 114°).", "Another structure of this formula, one from Alexandria in space group Cmc2_1, lies 4 meV per atom below the crystal, which counts as a tie, and has nearly the same volume.", "No moments survive from a start with parallel spins.", "The band gap is direct, at Γ."]}, "run_times": {"relaxation_and_ground_state": ["The learned potential PET-MAD, first guess at the structure, which DFT may not use (6 atoms): 13 s on 4 vCPUs (AMD EPYC).", "r²SCAN single point, 2 runs (6 atoms): 8 s (320 k-points) and 10 s (72 k-points, spin-polarised) on 4 vCPUs (AMD EPYC).", "r²SCAN relaxation (6 atoms, 72 k-points, 4 steps): 8 s on 4 vCPUs (AMD EPYC).", "r²SCAN single point with band energies, 2 runs (6 atoms, 72 k-points): 6 s (bands at 4 k-points) and 10 s (bands at 96 k-points) on 4 vCPUs (AMD EPYC).", "Together these used 3.7 vCPU-minutes."]}}